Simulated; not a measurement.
{"formula": "BaPd2As2", "space_group": "I4/mmm", "property": "sound speeds, the Debye temperature, and rough estimates of the thermal conductivity", "method": {"name": "Christoffel's equation for sound, starting from the crystal as relaxed in optB86b-vdW", "program": "VASP 6.6.1", "in_general": "The elastic constants, from strained cells in the ground state's own method, give the speeds and the Debye temperature. Cahill's model gives the conductivity of a glass, and Slack's formula a rough one for the crystal, with no scattering calculated and the anharmonicity guessed from Poisson's ratio. In our test on 51 measured crystals, with r²SCAN's elastic constants, Slack's was typically off by a factor of 2.6, either way. The ground state's own program gives the stresses. Our own scripts fit the elastic constants to them, and apply the published formulas."}, "values": {"longitudinal_sound_speed_of_a_polycrystal_in_km/s": null, "shear_sound_speed_of_a_polycrystal_in_km/s": null, "Debye_mean_of_the_sound_speeds_in_km/s": null, "highest_sound_speed_in_any_direction_in_km/s": null, "lowest_sound_speed_in_any_direction_in_km/s": null, "acoustic_impedance_of_a_polycrystal_in_MRayl": null, "Debye_temperature_from_the_elastic_constants_in_K": null, "least_lattice_thermal_conductivity_at_300_K_by_Cahill's_model_in_W/(m_K)": null, "lattice_thermal_conductivity_at_300_K_by_Slack's_formula_in_W/(m_K)": null}, "structure": {"cell": {"a": 4.5, "c": 10.401}, "sites": [["Ba", "2a", 0, 0, 0], ["Pd", "4d", 0, 0.5, 0.25], ["As", "4e", 0, 0, 0.3705]], "relaxed_in": "optB86b-vdW", "starting_structure": "a calculated one from the Materials Project"}, "notes_on_the_results": {"notes": ["Sound, from the elastic constants by VASP's optB86b-vdW: not settled. Two cells with opposite strains lie on average 1.31 meV per atom lower than they would if their stress were linear in the strain, so the stresses give no reliable elastic constants. That happens where a strain of that size tips the atoms towards another arrangement."]}, "run_times": {"this_calculation": ["The learned potential PET-OMat, finite-difference Hessian to precondition DFT's relaxation, 5 runs (5 atoms): 7 to 14 s each on 4 vCPUs, summing to 46 s.", "VASP, optB86b-vdW relaxation in a fixed cell for the elastic constants, 5 runs (5 atoms, 15×15×15 k-mesh): from 2.8 min (2 steps) to 2.2 h (11 steps) on 16 vCPUs, summing to 4.1 h.", "VASP, optB86b-vdW single point for the elastic constants (5 atoms, 15×15×15 k-mesh): 3.2 min on 16 vCPUs (AMD EPYC).", "Together these used 66 vCPU-hours."]}}